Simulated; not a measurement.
{"material": "amorphous SiO₂/largely crystalline HfO₂ with an oxide layer of 50% B and 50% Y", "family": "dipole layers between amorphous silica and largely crystalline hafnia", "design": {"dopant": "B", "codopant": "Y", "share": 50}, "added_cations_1e14_per_cm2": {"B": 3.63, "Y": 3.63}, "method": "Learned potentials made this structure. NEP89 quenched the two films, and PET-MAD relaxed them, and then, with every mass set to 25 u, melted the middle of the stack at 5000 K, held it at 3200 K for 4.5 ps, cooled it to 1400 K in 9 ps and then to 100 K, and relaxed it. r²SCAN at 500 eV (PAW, Γ point, dipole correction) then relaxed it for up to 12 steps, towards 0.12 eV/Å. Atoms tagged 0 stayed where the potentials put them, and those tagged 2 moved as one body. The undoped stacks' and crystalline oxides' values were calculated beforehand in the DFT code, with the same PAW files. A threshold shift is the vacuum step of a blank, which is the same stack with a layer of HfO₂, less this stack's.", "check_against_measurements": "This method missed its check: for six elements, differences between mean shifts were 0.32 V off, where 0.25 was allowed and predicting no change gives 0.44. That supports a large change's direction, and not its size. The other quantities are unchecked. No measured shift was compared for B. Measured with Y alone, in other stacks: −0.14 V for 0.1 nm of its oxide, and −0.22 V for 0.7 nm (Zheng et al., IEEE Transactions on Electron Devices, 2022).", "limits": "There is no silicon channel, gate metal or fixed charge, and the layer was put at the interface by hand. The potentials have no explicit long-range electrostatics. PET-MAD's energies favour large dipoles more than r²SCAN's do, so it probably exaggerates differences between layers. The slab's free faces can set its gap. The melt's height is fixed by an assumed volume for each oxide, which the added thickness mostly repeats.", "note": "This is one small glass. Its step scatters from glass to glass by 0.6 to 1.2 V, depending on the layer, so only the mean of many is a prediction. A state's shares are as the DFT code divides it among the atoms, and another division would give other shares.", "zero_of_the_shifts": "The blank only adds HfO₂ to HfO₂, which should shift nothing, yet its vacuum step lies 0.26 ± 0.05 V from that of the stack with no layer, for an unknown cause. So the zero of these shifts is unsure by about that much, and those from the blank were mostly more negative than the measured ones. This layer's mean shift is negative from the blank and positive from the stack with no layer, so the calculation doesn't show which way it moves a threshold.", "threshold_shift_of_all_cells_V": {"mean": -0.194, "standard_error": 0.08, "cells": 128, "mean_from_the_stack_with_no_layer": 0.071}, "r2SCAN": {"vacuum_step_hafnia_less_silica_eV": 0.623, "slab_gap_eV": 3.439, "highest_filled_state_shares": {"O": 0.94, "Si": 0.0, "Hf": 0.06, "Y": 0.0, "B": 0.0}, "lowest_empty_state_shares": {"O": 0.7, "Si": 0.27, "Hf": 0.01, "Y": 0.02, "B": 0.01}, "threshold_shift_V": -1.913, "largest_force_left_eV_per_angstrom": 0.078, "dopants": {"B": {"effective_coordination_number": 2.93, "oxygen_bond_angstrom": 1.37, "share_of_its_oxygens_on_Si": 0.25, "share_of_its_oxygens_on_Hf": 0.58}, "Y": {"effective_coordination_number": 4.96, "oxygen_bond_angstrom": 2.253, "share_of_its_oxygens_on_Si": 0.14, "share_of_its_oxygens_on_Hf": 0.76}}, "Si_O_Si_bridges": 46, "oxygens_on_one_Si": 4, "O_O_bonds": 0}, "structure_from_the_learned_potentials": {"cell_angstrom": [10.5, 10.5, 29.0], "elements": "O O O Si O Si Si Si Si O O O Si O O Si O O Si O Si O O Si O Si O Si O Si O O O O O Si O O Si O Si O O O O O O Si O O O O O O O Si O Si Si Si Si O Si O O O O O Si O O O O Hf O Hf Hf O O O O O O O O O Hf Hf O O O Hf O Hf O O O O Hf O Hf O O O Hf O Hf Hf O O O O Hf Hf Hf O Hf Hf O Hf O O O Hf Hf Hf O O O Hf O Hf O O O O O O O O Hf O O O Y B Y B Y Y O O O O O O O O B O O O B O", "tags": "10100111100101111100001100001000111111010101001000010001111010110101010022122122122221112121112222212211211121221221111211112212122111212111122211111111111111111111", "positions_angstrom": [[3.266, 5.71, 9.628], [8.64, 5.703, 7.559], [2.294, 9.943, 9.433], [5.654, 4.928, 6.75], [6.681, 10.021, 8.859], [5.896, 0.931, 9.133], [0.926, 4.551, 12.237], [1.578, 7.577, 11.965], [1.845, 4.939, 9.273], [6.353, 4.644, 8.196], [8.553, 8.902, 7.441], [1.686, 3.634, 13.261], [1.719, 0.686, 8.54], [9.676, 0.275, 12.679], [8.019, 6.083, 11.754], [9.576, 9.5, 11.667], [4.496, 0.711, 9.912], [6.711, 1.907, 10.165], [2.967, 1.622, 5.971], [2.766, 3.223, 5.66], [8.082, 9.222, 8.938], [2.188, 3.916, 8.029], [7.581, 7.815, 9.713], [2.958, 0.624, 10.407], [8.873, 7.211, 5.412], [7.969, 4.474, 8.406], [9.904, 9.843, 5.4], [2.728, 4.519, 6.614], [9.778, 4.226, 12.283], [0.227, 0.651, 5.941], [0.451, 7.987, 6.782], [4.494, 1.259, 5.478], [7.543, 1.154, 12.54], [9.231, 9.78, 10.04], [8.573, 4.37, 9.867], [3.084, 7.333, 9.506], [1.857, 1.707, 9.834], [5.946, 7.454, 12.003], [8.563, 2.838, 6.018], [2.883, 0.551, 11.993], [8.208, 5.837, 5.989], [7.202, 3.701, 12.047], [2.876, 1.287, 7.565], [5.142, 1.924, 12.374], [8.455, 3.114, 7.632], [5.592, 3.574, 5.884], [1.068, 6.17, 12.561], [9.53, 8.482, 6.228], [0.432, 0.506, 7.557], [6.58, 5.996, 5.941], [1.726, 0.815, 5.279], [1.753, 7.575, 10.383], [4.114, 5.325, 6.875], [0.811, 6.047, 8.568], [7.326, 1.817, 5.603], [7.417, 7.545, 11.291], [4.984, 9.713, 12.539], [4.252, 0.645, 12.858], [4.524, 8.289, 11.856], [1.43, 6.865, 7.316], [6.614, 2.182, 11.761], [1.761, 5.754, 6.165], [8.476, 4.542, 11.432], [1.238, 4.352, 10.632], [8.563, 4.352, 5.333], [3.101, 7.895, 12.568], [5.712, 1.647, 7.717], [4.284, 8.173, 10.236], [5.797, 2.002, 6.146], [8.282, 8.615, 12.129], [2.737, 7.598, 7.946], [9.898, 2.016, 5.637], [8.199, 3.05, 21.908], [9.673, 10.049, 23.292], [9.593, 8.274, 19.972], [9.675, 3.049, 23.292], [1.836, 8.299, 22.189], [6.907, 8.239, 20.095], [0.469, 4.797, 23.66], [2.949, 6.549, 21.904], [5.798, 0.782, 15.654], [5.67, 6.551, 21.71], [8.528, 1.3, 23.721], [3.276, 4.799, 23.718], [8.197, 6.552, 21.908], [1.27, 1.372, 16.089], [7.884, 2.796, 19.137], [5.641, 5.021, 16.988], [0.468, 8.3, 23.663], [6.604, 9.494, 17.894], [5.669, 10.049, 21.711], [5.622, 10.012, 19.56], [3.873, 1.98, 16.454], [0.453, 6.721, 19.563], [0.422, 3.048, 21.704], [5.717, 1.299, 23.667], [2.951, 3.049, 21.904], [8.528, 8.301, 23.721], [4.423, 3.048, 23.294], [8.584, 1.867, 17.26], [7.086, 1.3, 22.196], [3.275, 1.3, 23.718], [3.975, 4.797, 15.661], [3.914, 0.084, 18.703], [7.088, 4.8, 22.194], [0.655, 4.967, 15.701], [5.688, 6.4, 19.642], [2.892, 8.606, 18.254], [0.42, 10.048, 21.705], [6.911, 4.784, 20.052], [0.42, 6.55, 21.706], [8.529, 4.802, 23.72], [8.181, 8.179, 18.502], [7.084, 8.301, 22.198], [1.838, 4.798, 22.189], [4.855, 5.318, 13.439], [7.226, 2.237, 15.963], [2.439, 1.273, 17.826], [9.408, 4.062, 19.081], [4.42, 10.049, 23.295], [1.657, 8.296, 20.052], [6.802, 1.187, 19.98], [1.396, 4.953, 20.084], [0.132, 6.652, 16.321], [1.837, 1.3, 22.188], [9.673, 6.55, 23.292], [9.572, 1.515, 19.68], [5.717, 4.799, 23.665], [1.764, 3.117, 17.974], [4.42, 6.548, 23.295], [5.672, 3.048, 21.71], [0.012, 10.213, 19.622], [10.214, 8.508, 15.4], [9.503, 6.66, 17.958], [3.275, 8.299, 23.716], [6.469, 3.259, 17.64], [0.468, 1.3, 23.66], [4.462, 8.12, 19.411], [7.883, 9.016, 15.249], [1.613, 1.264, 19.931], [0.556, 3.141, 19.578], [2.948, 10.05, 21.905], [8.197, 10.05, 21.908], [5.716, 8.299, 23.67], [5.776, 8.787, 16.063], [4.604, 5.565, 14.703], [2.044, 3.411, 15.421], [8.873, 8.122, 15.127], [7.007, 5.655, 13.875], [9.984, 0.214, 16.187], [3.721, 8.768, 16.509], [1.318, 10.042, 17.992], [9.257, 9.773, 18.006], [1.544, 7.068, 17.753], [8.727, 6.753, 14.992], [8.7, 1.379, 14.593], [5.525, 6.526, 15.346], [6.927, 4.066, 15.258], [4.486, 1.212, 15.539], [4.493, 5.342, 18.496], [6.68, 6.681, 17.795], [0.422, 8.712, 12.106], [8.656, 0.959, 13.304], [3.806, 0.874, 14.377]]}, "structure_after_r2SCAN": {"cell_angstrom": [10.5, 10.5, 29.0], "elements": "O O O Si O Si Si Si Si O O O Si O O Si O O Si O Si O O Si O Si O Si O Si O O O O O Si O O Si O Si O O O O O O Si O O O O O O O Si O Si Si Si Si O Si O O O O O Si O O O O Hf O Hf Hf O O O O O O O O O Hf Hf O O O Hf O Hf O O O O Hf O Hf O O O Hf O Hf Hf O O O O Hf Hf Hf O Hf Hf O Hf O O O Hf Hf Hf O O O Hf O Hf O O O O O O O O Hf O O O Y B Y B Y Y O O O O O O O O B O O O B O", "tags": "10100111100101111100001100001000111111010101001000010001111010110101010022122122122221112121112222212211211121221221111211112212122111212111122211111111111111111111", "positions_angstrom": [[3.254, 5.716, 9.63], [8.64, 5.703, 7.559], [2.273, 9.933, 9.416], [5.654, 4.928, 6.75], [6.681, 10.021, 8.859], [5.878, 0.922, 9.132], [0.888, 4.533, 12.244], [1.553, 7.566, 11.976], [1.839, 4.934, 9.283], [6.353, 4.644, 8.196], [8.553, 8.902, 7.441], [1.615, 3.585, 13.257], [1.719, 0.686, 8.54], [9.606, 0.256, 12.68], [7.913, 6.041, 11.753], [9.561, 9.482, 11.674], [4.477, 0.674, 9.894], [6.651, 1.926, 10.157], [2.967, 1.622, 5.971], [2.766, 3.223, 5.66], [8.082, 9.222, 8.938], [2.188, 3.916, 8.029], [7.56, 7.818, 9.723], [2.942, 0.609, 10.397], [8.873, 7.211, 5.412], [7.969, 4.474, 8.406], [9.904, 9.843, 5.4], [2.728, 4.519, 6.614], [9.742, 4.232, 12.26], [0.227, 0.651, 5.941], [0.451, 7.987, 6.782], [4.494, 1.259, 5.478], [7.455, 1.066, 12.472], [9.228, 9.768, 10.037], [8.532, 4.362, 9.876], [3.064, 7.34, 9.517], [1.856, 1.706, 9.822], [5.911, 7.465, 12.015], [8.563, 2.838, 6.018], [2.831, 0.512, 11.969], [8.208, 5.837, 5.989], [7.161, 3.656, 12.057], [2.876, 1.287, 7.565], [5.068, 1.916, 12.377], [8.455, 3.114, 7.632], [5.592, 3.574, 5.884], [1.04, 6.156, 12.556], [9.53, 8.482, 6.228], [0.432, 0.506, 7.557], [6.58, 5.996, 5.941], [1.726, 0.815, 5.279], [1.732, 7.572, 10.39], [4.114, 5.325, 6.875], [0.811, 6.047, 8.568], [7.326, 1.817, 5.603], [7.388, 7.528, 11.305], [4.928, 9.718, 12.564], [4.171, 0.644, 12.875], [4.492, 8.296, 11.87], [1.43, 6.865, 7.316], [6.544, 2.15, 11.762], [1.761, 5.754, 6.165], [8.423, 4.524, 11.446], [1.225, 4.346, 10.632], [8.563, 4.352, 5.333], [3.073, 7.888, 12.573], [5.712, 1.647, 7.717], [4.259, 8.185, 10.246], [5.797, 2.002, 6.146], [8.29, 8.568, 12.128], [2.737, 7.598, 7.946], [9.898, 2.016, 5.637], [7.812, 2.832, 21.875], [9.286, 9.83, 23.259], [9.229, 8.053, 19.955], [9.287, 2.831, 23.26], [1.448, 8.08, 22.156], [6.537, 8.016, 20.059], [0.081, 4.579, 23.627], [2.561, 6.33, 21.872], [5.549, 0.679, 15.686], [5.282, 6.332, 21.678], [8.14, 1.082, 23.688], [2.889, 4.581, 23.686], [7.81, 6.334, 21.876], [1.018, 1.204, 16.041], [7.518, 2.621, 19.157], [5.35, 4.843, 16.934], [0.081, 8.081, 23.63], [6.269, 9.277, 17.874], [5.281, 9.831, 21.678], [5.271, 9.798, 19.536], [3.594, 1.834, 16.503], [0.105, 6.513, 19.533], [0.035, 2.83, 21.672], [5.33, 1.08, 23.635], [2.564, 2.831, 21.871], [8.141, 8.083, 23.688], [4.035, 2.83, 23.262], [8.338, 1.701, 17.249], [6.699, 1.082, 22.163], [2.888, 1.082, 23.685], [3.717, 4.614, 15.546], [3.564, -0.135, 18.675], [6.7, 4.582, 22.162], [0.323, 4.804, 15.631], [5.324, 6.19, 19.611], [2.544, 8.418, 18.212], [0.032, 9.83, 21.673], [6.543, 4.56, 20.014], [0.033, 6.331, 21.673], [8.142, 4.583, 23.687], [7.844, 7.964, 18.49], [6.697, 8.082, 22.165], [1.45, 4.579, 22.156], [4.619, 5.251, 13.342], [7.01, 2.107, 15.954], [2.11, 1.092, 17.819], [9.048, 3.865, 19.066], [4.032, 9.83, 23.263], [1.292, 8.102, 20.0], [6.425, 0.974, 19.935], [1.029, 4.746, 20.043], [-0.196, 6.48, 16.285], [1.449, 1.081, 22.156], [9.286, 6.331, 23.259], [9.207, 1.3, 19.684], [5.33, 4.58, 23.632], [1.407, 2.928, 17.947], [4.033, 6.329, 23.262], [5.285, 2.83, 21.678], [-0.342, 10.007, 19.599], [9.892, 8.363, 15.371], [9.173, 6.451, 17.914], [2.888, 8.081, 23.684], [6.192, 3.087, 17.587], [0.081, 1.082, 23.627], [4.097, 7.898, 19.358], [7.547, 8.865, 15.166], [1.253, 1.051, 19.887], [0.187, 2.935, 19.556], [2.56, 9.831, 21.872], [7.809, 9.832, 21.875], [5.329, 8.081, 23.637], [5.46, 8.615, 16.043], [4.339, 5.424, 14.621], [1.761, 3.262, 15.455], [8.558, 7.99, 15.081], [6.755, 5.534, 13.843], [9.736, 0.039, 16.215], [3.4, 8.579, 16.469], [0.965, 9.865, 17.924], [8.921, 9.554, 17.979], [1.214, 6.869, 17.706], [8.416, 6.614, 14.952], [8.505, 1.255, 14.582], [5.233, 6.373, 15.302], [6.69, 3.921, 15.194], [4.251, 1.133, 15.572], [4.177, 5.122, 18.417], [6.357, 6.472, 17.769], [0.418, 8.72, 12.109], [8.536, 0.879, 13.29], [3.625, 0.881, 14.354]]}, "run_times": ["melt and quench of 2 cells with the learned potential PET-MAD, 64 runs (164 atoms): 2,114 to 5,485 s each on 4 vCPUs (AMD EPYC, Intel Xeon).", "r²SCAN relaxation, 128 runs (164 atoms): 118 to 1,173 s each on 16 vCPUs (AMD EPYC, Intel Xeon).", "HSE06 single point, 4 runs (164 atoms): 602 to 1,145 s each on 16 vCPUs (Intel Xeon)."]}